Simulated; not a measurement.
{"material": "amorphous Sc₀.₉Al₀.₁O₁.₅ on GaAs", "family": "amorphous insulators on silicon, germanium and other cubic channels", "design": {"channel": "GaAs", "host": "Sc", "guest": "Al", "share": 0.1, "nitrogen": 0}, "what": "one periodic stack of amorphous Sc₀.₉Al₀.₁O₁.₅ and GaAs(001), with two interfaces", "formula": "Al5Ga48Sc49As40O93", "method": "A stack is periodic, with two abrupt interfaces on GaAs(001), and has no native oxide, interlayer, hydrogen or fixed charge. Both of the channel's faces end in Ga. The insulator has just enough extra anions to take the electrons of the faces' cut bonds. The insulator was melted and quenched between the faces by the learned potential PET-MAD, with every mass set to 25 u, under restraints that keep the channel whole, its back bonds free of anions, the anions apart and the film unpolarised. Then r²SCAN relaxed it for up to about eight steps at one k-point, with the channel's inner planes held, and lined up the two sides by the potentials at their atoms. The insulator's edges are medians over 6 cells of the glass alone, which PET-MAD quenched and r²SCAN relaxed. They are from PBE0 with 1/ε∞ of exact exchange, in one snapshot of PET-MAD's zero-point and 300 K vibrations. The channel's edges are HSE06's at r²SCAN's lattice, with the valence edge raised as spin–orbit coupling raises r²SCAN's. The code is our DFT code, but for the channel's lattice and spin–orbit shift and the glass's ε∞, which are VASP's.", "check_against_measurements": {"summary": "This method failed its check, against internal photoemission from one group on 12 channels and photoemission from seven groups on silicon. Between channels, a change in the insulator's conduction edge over the channel's valence edge was 0.68 eV off (root mean square), where 0.5 was allowed and predicting no change gives 0.70. A change of insulator was 0.69 eV off for electrons, against 0.64, and 0.87 for holes, against 0.92. Without silica, both were about twice as far off as predicting no change. Against internal photoemission, the conduction edges of insulators other than silica lay 0.5 eV too low on silicon, on average, and 0.5 eV too high on germanium. Barriers for holes were 0.7 eV too high on average, and Al₂O₃'s and HfO₂'s on silicon 0.9 to 2.3 eV too high. Nine of the alloy channels weren't compared, SiGe among them. The channel's gap, which the barrier for electrons subtracts, is unchecked, as are the density, the permittivity and the bonds.", "properties": {}}, "caveats": ["The potential feels no long-range field, and it sets where the ions near the interface end up, and so the interface's dipole. Melting eight pairs again in r²SCAN moved their mean barriers by up to 0.7 eV, and the standard errors leave that out.", "A stack has a gap if r²SCAN gives it over 0.3 eV at its one k-point. The others are averaged in, and the mean is unsound if they are the majority.", "By our own rule, a cell is partly crystallised if its cations' strongest Bragg peak is over half a perfect crystal's. Glassy ones have 0.15 to 0.4 of it, and some lie between.", "The hybrid's gaps of these glasses can miss those of real films by about 2 eV either way. Silica's is 9.9 eV against a measured 8.9 (Afanas'ev and Stesmans, 2000)."], "this_stack": {"electron_barrier_ev": 1.858, "hole_barrier_ev": 2.871, "r2scan_gap_at_one_k_point_ev": 1.653}, "mean_of_all_stacks": {"electron_barrier_ev": 2.293, "hole_barrier_ev": 2.436, "percent_with_a_gap": 90.0}, "partly_crystallised": false, "strongest_bragg_peak_of_the_cations": 0.182, "mean_atom_of_the_channel_faces": {"bonds_to_insulator_anions": 2.062, "bonds_to_insulator_cations": 0.125, "bonds_along_the_face": 0.0, "share_with_under_four_bonds": 0.0}, "largest_force_left_ev_angstrom": 0.107, "quench_ps": 14.1, "structure_from_learned_potential": {"lattice_angstrom": [[11.336, 0.0, 0.0], [0.0, 11.336, 0.0], [0.0, 0.0, 30.746]], "sites_fractional": [["Ga", 0.9591, 0.9592, 0.4656], ["Ga", 0.2648, 0.2549, 0.4646], ["Ga", 0.0125, 0.5325, 0.4543], ["Ga", 0.2197, 0.7345, 0.4664], ["Ga", 0.5436, 0.0148, 0.4567], ["Ga", 0.735, 0.234, 0.471], ["Ga", 0.4714, 0.4808, 0.4782], ["Ga", 0.7383, 0.7535, 0.46], ["As", 0.129, 0.3757, 0.4185], ["As", 0.3828, 0.1234, 0.4167], ["As", 0.1179, 0.8751, 0.4183], ["As", 0.3723, 0.6216, 0.4218], ["As", 0.6213, 0.3774, 0.4221], ["As", 0.8742, 0.1236, 0.4216], ["As", 0.6295, 0.8735, 0.4094], ["As", 0.8642, 0.6291, 0.4118], ["Ga", 0.0007, 0.2492, 0.3718], ["Ga", 0.2501, 0.0001, 0.3709], ["Ga", 0.9986, 0.7516, 0.3686], ["Ga", 0.2528, 0.5015, 0.3706], ["Ga", 0.5072, 0.2537, 0.3709], ["Ga", 0.7561, 0.0061, 0.3682], ["Ga", 0.4921, 0.7442, 0.3697], ["Ga", 0.7437, 0.4921, 0.3701], ["As", 0.125, 0.125, 0.3226], ["As", 0.375, 0.375, 0.3226], ["As", 0.125, 0.625, 0.3226], ["As", 0.375, 0.875, 0.3226], ["As", 0.625, 0.125, 0.3226], ["As", 0.875, 0.375, 0.3226], ["As", 0.625, 0.625, 0.3226], ["As", 0.875, 0.875, 0.3226], ["Ga", 0.0, 0.0, 0.2765], ["Ga", 0.25, 0.25, 0.2765], ["Ga", 0.0, 0.5, 0.2765], ["Ga", 0.25, 0.75, 0.2765], ["Ga", 0.5, 0.0, 0.2765], ["Ga", 0.75, 0.25, 0.2765], ["Ga", 0.5, 0.5, 0.2765], ["Ga", 0.75, 0.75, 0.2765], ["As", 0.125, 0.375, 0.2304], ["As", 0.375, 0.125, 0.2304], ["As", 0.125, 0.875, 0.2304], ["As", 0.375, 0.625, 0.2304], ["As", 0.625, 0.375, 0.2304], ["As", 0.875, 0.125, 0.2304], ["As", 0.625, 0.875, 0.2304], ["As", 0.875, 0.625, 0.2304], ["Ga", 0.0, 0.25, 0.1844], ["Ga", 0.25, 0.0, 0.1844], ["Ga", 0.0, 0.75, 0.1844], ["Ga", 0.25, 0.5, 0.1844], ["Ga", 0.5, 0.25, 0.1844], ["Ga", 0.75, 0.0, 0.1844], ["Ga", 0.5, 0.75, 0.1844], ["Ga", 0.75, 0.5, 0.1844], ["As", 0.125, 0.125, 0.1383], ["As", 0.375, 0.375, 0.1383], ["As", 0.125, 0.625, 0.1383], ["As", 0.375, 0.875, 0.1383], ["As", 0.625, 0.125, 0.1383], ["As", 0.875, 0.375, 0.1383], ["As", 0.625, 0.625, 0.1383], ["As", 0.875, 0.875, 0.1383], ["Ga", 0.0081, 0.9951, 0.0914], ["Ga", 0.2494, 0.2524, 0.09], ["Ga", 0.004, 0.5022, 0.0917], ["Ga", 0.2488, 0.7504, 0.0887], ["Ga", 0.4997, 0.004, 0.0907], ["Ga", 0.7484, 0.2525, 0.0909], ["Ga", 0.503, 0.4985, 0.0917], ["Ga", 0.7526, 0.7474, 0.0902], ["As", 0.1376, 0.3927, 0.0438], ["As", 0.3832, 0.1375, 0.0417], ["As", 0.1332, 0.8812, 0.0388], ["As", 0.3789, 0.6174, 0.044], ["As", 0.6299, 0.3855, 0.042], ["As", 0.8887, 0.1319, 0.0492], ["As", 0.6304, 0.88, 0.0451], ["As", 0.8826, 0.6211, 0.0417], ["Ga", 0.9966, 0.2789, 0.0034], ["Ga", 0.2882, 0.9961, 0.9938], ["Ga", 0.9914, 0.7608, 0.9952], ["Ga", 0.2871, 0.4824, 0.9894], ["Ga", 0.4956, 0.2774, 0.9933], ["Ga", 0.7818, 0.9906, 0.0054], ["Ga", 0.4945, 0.7574, 0.0033], ["Ga", 0.7786, 0.4854, 0.9921], ["O", 0.5921, 0.4316, 0.5186], ["O", 0.5793, 0.6322, 0.772], ["O", 0.226, 0.0003, 0.5722], ["Sc", 0.8093, 0.0314, 0.6305], ["O", 0.972, 0.8201, 0.7076], ["Al", 0.9381, 0.3651, 0.5354], ["O", 0.7274, 0.543, 0.6696], ["Sc", 0.6384, 0.5068, 0.7275], ["O", 0.0483, 0.3763, 0.6593], ["O", 0.7522, 0.8403, 0.7853], ["Sc", 0.1702, 0.4659, 0.6955], ["O", 0.6322, 0.6952, 0.5017], ["Sc", 0.9921, 0.656, 0.7359], ["O", 0.6116, 0.2055, 0.5788], ["O", 0.0431, 0.0291, 0.9228], ["O", 0.6669, 0.0632, 0.6691], ["O", 0.3108, 0.0261, 0.9345], ["Sc", 0.6886, 0.571, 0.5459], ["O", 0.3956, 0.3786, 0.9627], ["O", 0.9092, 0.2562, 0.8039], ["O", 0.5819, 0.0561, 0.8267], ["O", 0.8809, 0.6969, 0.8422], ["O", 0.8226, 0.9259, 0.8672], ["O", 0.7544, 0.5413, 0.935], ["Sc", 0.6469, 0.8948, 0.8543], ["Sc", 0.7409, 0.6672, 0.8031], ["Al", 0.0466, 0.1844, 0.9129], ["Sc", 0.5453, 0.1402, 0.8911], ["Sc", 0.8737, 0.4537, 0.6457], ["Al", 0.741, 0.2833, 0.582], ["O", 0.0789, 0.936, 0.8364], ["Sc", 0.5801, 0.488, 0.6372], ["Sc", 0.4843, 0.2971, 0.5457], ["Sc", 0.465, 0.7521, 0.5277], ["O", 0.4188, 0.1716, 0.7764], ["Sc", 0.3693, 0.3128, 0.6503], ["O", 0.9563, 0.4474, 0.5849], ["Sc", 0.8747, 0.4029, 0.7655], ["Sc", 0.1672, 0.6695, 0.904], ["Sc", 0.2088, 0.0721, 0.6359], ["O", 0.635, 0.1159, 0.4904], ["O", 0.8308, 0.4552, 0.841], ["O", 0.2604, 0.6544, 0.8302], ["O", 0.1766, 0.8758, 0.6472], ["O", 0.723, 0.4351, 0.5953], ["Sc", 0.7472, 0.9827, 0.7384], ["Sc", 0.5085, 0.9863, 0.6709], ["O", 0.3818, 0.8635, 0.985], ["O", 0.8566, 0.3333, 0.7037], ["O", 0.851, 0.8443, 0.4876], ["Sc", 0.4477, 0.9824, 0.7935], ["Sc", 0.2575, 0.7939, 0.7047], ["O", 0.867, 0.8635, 0.983], ["Al", 0.8299, 0.3013, 0.8502], ["Sc", 0.5852, 0.0373, 0.5557], ["Sc", 0.8792, 0.8631, 0.5547], ["O", 0.0676, 0.2877, 0.5419], ["O", 0.8876, 0.0605, 0.692], ["O", 0.5601, 0.9655, 0.9057], ["O", 0.4111, 0.5878, 0.5221], ["Al", 0.5066, 0.7738, 0.6261], ["O", 0.1262, 0.1193, 0.6932], ["Sc", 0.4434, 0.6715, 0.8188], ["Sc", 0.1312, 0.3794, 0.5988], ["O", 0.4751, 0.8377, 0.8332], ["Sc", 0.0883, 0.115, 0.5494], ["O", 0.6335, 0.793, 0.6659], ["O", 0.4272, 0.1293, 0.5422], ["O", 0.1373, 0.1699, 0.8663], ["O", 0.1491, 0.6506, 0.6968], ["Sc", 0.8948, 0.5725, 0.8841], ["Sc", 0.6006, 0.6073, 0.9078], ["Sc", 0.0204, 0.7739, 0.6467], ["O", 0.3646, 0.754, 0.7592], ["O", 0.2643, 0.4654, 0.6392], ["O", 0.9911, 0.9891, 0.5237], ["O", 0.6764, 0.3664, 0.7654], ["O", 0.2551, 0.3923, 0.8384], ["O", 0.5703, 0.3424, 0.6769], ["Sc", 0.3253, 0.0136, 0.5167], ["O", 0.2867, 0.8174, 0.5152], ["Sc", 0.7672, 0.2272, 0.9372], ["Sc", 0.2772, 0.1692, 0.7299], ["O", 0.9296, 0.6235, 0.6536], ["O", 0.3753, 0.7261, 0.5918], ["Sc", 0.4157, 0.8711, 0.9201], ["O", 0.3724, 0.3497, 0.4943], ["Sc", 0.5197, 0.748, 0.7215], ["O", 0.0643, 0.5493, 0.8717], ["O", 0.0192, 0.7329, 0.9356], ["O", 0.8112, 0.2769, 0.5285], ["Sc", 0.704, 0.2355, 0.6947], ["Sc", 0.3595, 0.4184, 0.8923], ["Sc", 0.0122, 0.606, 0.5501], ["O", 0.4218, 0.2519, 0.8717], ["O", 0.094, 0.2536, 0.9584], ["O", 0.7573, 0.9881, 0.5694], ["O", 0.2866, 0.3333, 0.7091], ["O", 0.6485, 0.7056, 0.8594], ["O", 0.0562, 0.7671, 0.5772], ["O", 0.5089, 0.5843, 0.6883], ["O", 0.9262, 0.4903, 0.5033], ["O", 0.0306, 0.1086, 0.6139], ["O", 0.2036, 0.1285, 0.496], ["Sc", 0.1939, 0.9912, 0.8858], ["Sc", 0.3364, 0.5492, 0.5816], ["O", 0.5175, 0.9217, 0.6032], ["O", 0.596, 0.6541, 0.5971], ["Sc", 0.7636, 0.704, 0.6346], ["O", 0.0947, 0.6452, 0.4879], ["O", 0.8539, 0.3417, 0.9781], ["O", 0.2559, 0.8209, 0.8922], ["O", 0.4122, 0.8191, 0.6726], ["Sc", 0.2886, 0.2089, 0.8289], ["O", 0.2433, 0.2383, 0.6123], ["O", 0.5216, 0.7223, 0.9448], ["O", 0.4947, 0.9269, 0.5067], ["O", 0.9097, 0.2419, 0.8944], ["O", 0.5913, 0.2185, 0.949], ["O", 0.3709, 0.1081, 0.673], ["O", 0.2016, 0.9225, 0.7452], ["O", 0.8191, 0.2288, 0.6283], ["O", 0.3075, 0.0159, 0.8327], ["O", 0.4491, 0.4073, 0.597], ["O", 0.0551, 0.4845, 0.7568], ["Sc", 0.9048, 0.9295, 0.9234], ["O", 0.9295, 0.0051, 0.7745], ["O", 0.0608, 0.7393, 0.7864], ["O", 0.8215, 0.575, 0.753], ["O", 0.6909, 0.1397, 0.7512], ["O", 0.171, 0.5319, 0.5655], ["O", 0.8301, 0.6782, 0.5653], ["Sc", 0.1497, 0.5201, 0.8169], ["Sc", 0.9247, 0.8577, 0.817], ["Sc", 0.9798, 0.2051, 0.668], ["Sc", 0.2061, 0.8272, 0.8053], ["Sc", 0.0287, 0.1236, 0.8121], ["O", 0.472, 0.5369, 0.8706], ["O", 0.2563, 0.5444, 0.9347], ["O", 0.5482, 0.9341, 0.7355], ["O", 0.7934, 0.0611, 0.9501], ["Sc", 0.5964, 0.2214, 0.7955], ["O", 0.1629, 0.1809, 0.7796], ["Sc", 0.2209, 0.8268, 0.5815], ["O", 0.8701, 0.8563, 0.6256], ["O", 0.6896, 0.2423, 0.8648], ["Sc", 0.035, 0.9772, 0.7232]]}, "structure_after_r2scan": {"lattice_angstrom": [[11.336, 0.0, 0.0], [0.0, 11.336, 0.0], [0.0, 0.0, 30.746]], "sites_fractional": [["Ga", 0.9548, 0.9543, 0.4657], ["Ga", 0.2629, 0.2503, 0.4638], ["Ga", 0.0096, 0.529, 0.4539], ["Ga", 0.2168, 0.7306, 0.4664], ["Ga", 0.5385, 0.0127, 0.4564], ["Ga", 0.7311, 0.2301, 0.4711], ["Ga", 0.4681, 0.4766, 0.4779], ["Ga", 0.7347, 0.7492, 0.4601], ["As", 0.127, 0.3734, 0.4185], ["As", 0.3813, 0.1217, 0.4156], ["As", 0.1155, 0.8732, 0.4187], ["As", 0.3698, 0.6194, 0.4219], ["As", 0.6199, 0.3748, 0.422], ["As", 0.8721, 0.121, 0.422], ["As", 0.6273, 0.8718, 0.4095], ["As", 0.862, 0.6268, 0.4116], ["Ga", 0.9988, 0.2473, 0.3719], ["Ga", 0.2478, 0.9981, 0.3709], ["Ga", 0.9972, 0.7502, 0.3688], ["Ga", 0.2507, 0.4997, 0.3705], ["Ga", 0.5062, 0.2526, 0.3705], ["Ga", 0.7547, 0.0045, 0.3686], ["Ga", 0.4904, 0.7425, 0.3699], ["Ga", 0.7418, 0.4901, 0.3699], ["As", 0.125, 0.125, 0.3226], ["As", 0.375, 0.375, 0.3226], ["As", 0.125, 0.625, 0.3226], ["As", 0.375, 0.875, 0.3226], ["As", 0.625, 0.125, 0.3226], ["As", 0.875, 0.375, 0.3226], ["As", 0.625, 0.625, 0.3226], ["As", 0.875, 0.875, 0.3226], ["Ga", 0.0, 0.0, 0.2765], ["Ga", 0.25, 0.25, 0.2765], ["Ga", 0.0, 0.5, 0.2765], ["Ga", 0.25, 0.75, 0.2765], ["Ga", 0.5, 0.0, 0.2765], ["Ga", 0.75, 0.25, 0.2765], ["Ga", 0.5, 0.5, 0.2765], ["Ga", 0.75, 0.75, 0.2765], ["As", 0.125, 0.375, 0.2304], ["As", 0.375, 0.125, 0.2304], ["As", 0.125, 0.875, 0.2304], ["As", 0.375, 0.625, 0.2304], ["As", 0.625, 0.375, 0.2304], ["As", 0.875, 0.125, 0.2304], ["As", 0.625, 0.875, 0.2304], ["As", 0.875, 0.625, 0.2304], ["Ga", 0.0, 0.25, 0.1844], ["Ga", 0.25, 0.0, 0.1844], ["Ga", 0.0, 0.75, 0.1844], ["Ga", 0.25, 0.5, 0.1844], ["Ga", 0.5, 0.25, 0.1844], ["Ga", 0.75, 0.0, 0.1844], ["Ga", 0.5, 0.75, 0.1844], ["Ga", 0.75, 0.5, 0.1844], ["As", 0.125, 0.125, 0.1383], ["As", 0.375, 0.375, 0.1383], ["As", 0.125, 0.625, 0.1383], ["As", 0.375, 0.875, 0.1383], ["As", 0.625, 0.125, 0.1383], ["As", 0.875, 0.375, 0.1383], ["As", 0.625, 0.625, 0.1383], ["As", 0.875, 0.875, 0.1383], ["Ga", 0.0066, 0.9953, 0.0915], ["Ga", 0.2496, 0.2517, 0.0904], ["Ga", 0.0014, 0.5038, 0.092], ["Ga", 0.2463, 0.7511, 0.0884], ["Ga", 0.4977, 0.0043, 0.0905], ["Ga", 0.7473, 0.2526, 0.0911], ["Ga", 0.4989, 0.5005, 0.0915], ["Ga", 0.7487, 0.7498, 0.0915], ["As", 0.1356, 0.3918, 0.045], ["As", 0.3778, 0.1337, 0.041], ["As", 0.1228, 0.8756, 0.0382], ["As", 0.3736, 0.6184, 0.0433], ["As", 0.6217, 0.3818, 0.0427], ["As", 0.8874, 0.1315, 0.0492], ["As", 0.6229, 0.8746, 0.0447], ["As", 0.8758, 0.6256, 0.0442], ["Ga", 0.9928, 0.2832, 0.0043], ["Ga", 0.2738, 0.9911, 0.995], ["Ga", 0.9771, 0.7563, 0.993], ["Ga", 0.277, 0.4822, 0.9899], ["Ga", 0.4848, 0.2768, 0.9927], ["Ga", 0.776, 0.9865, 0.0088], ["Ga", 0.484, 0.7586, 0.9999], ["Ga", 0.7655, 0.4939, 0.9965], ["O", 0.5885, 0.4265, 0.5185], ["O", 0.5753, 0.625, 0.7734], ["O", 0.2226, 0.9946, 0.5715], ["Sc", 0.7914, 0.0197, 0.6317], ["O", 0.9679, 0.8161, 0.7082], ["Al", 0.9352, 0.3595, 0.5341], ["O", 0.7259, 0.534, 0.6691], ["Sc", 0.638, 0.5085, 0.7277], ["O", 0.0436, 0.3684, 0.6581], ["O", 0.7425, 0.8273, 0.7844], ["Sc", 0.1619, 0.462, 0.6945], ["O", 0.6291, 0.6898, 0.5019], ["Sc", 0.9818, 0.6532, 0.7366], ["O", 0.6065, 0.1996, 0.5779], ["O", 0.009, 0.0438, 0.9207], ["O", 0.6556, 0.0558, 0.6716], ["O", 0.2821, 0.0215, 0.9357], ["Sc", 0.6853, 0.5645, 0.5456], ["O", 0.3836, 0.3778, 0.9643], ["O", 0.8923, 0.2715, 0.8071], ["O", 0.5598, 0.0518, 0.8243], ["O", 0.8582, 0.7074, 0.8523], ["O", 0.7917, 0.9395, 0.8643], ["O", 0.7375, 0.5461, 0.9394], ["Sc", 0.6201, 0.8924, 0.8516], ["Sc", 0.7343, 0.6482, 0.8093], ["Al", 0.0168, 0.1986, 0.9104], ["Sc", 0.5324, 0.1448, 0.8879], ["Sc", 0.8717, 0.4479, 0.6442], ["Al", 0.7372, 0.274, 0.5814], ["O", 0.0558, 0.939, 0.8362], ["Sc", 0.5772, 0.4795, 0.6366], ["Sc", 0.4798, 0.2918, 0.545], ["Sc", 0.462, 0.7468, 0.5276], ["O", 0.3968, 0.169, 0.7768], ["Sc", 0.3657, 0.3106, 0.6507], ["O", 0.9532, 0.4408, 0.5838], ["Sc", 0.8727, 0.3949, 0.7602], ["Sc", 0.1543, 0.659, 0.9026], ["Sc", 0.2051, 0.0671, 0.6351], ["O", 0.6289, 0.1144, 0.49], ["O", 0.7936, 0.4753, 0.8477], ["O", 0.247, 0.65, 0.832], ["O", 0.1737, 0.8693, 0.6473], ["O", 0.7211, 0.4258, 0.5954], ["Sc", 0.7386, 0.9735, 0.7384], ["Sc", 0.4963, 0.9799, 0.6727], ["O", 0.3712, 0.8644, 0.9831], ["O", 0.8531, 0.3231, 0.7007], ["O", 0.8477, 0.8393, 0.4876], ["Sc", 0.4205, 0.9838, 0.7934], ["Sc", 0.2525, 0.7856, 0.707], ["O", 0.8615, 0.8678, 0.9788], ["Al", 0.7986, 0.3189, 0.8503], ["Sc", 0.5784, 0.032, 0.5552], ["Sc", 0.8753, 0.8578, 0.5547], ["O", 0.0659, 0.2838, 0.5401], ["O", 0.8821, 0.049, 0.6903], ["O", 0.5372, 0.9685, 0.9033], ["O", 0.4081, 0.583, 0.5221], ["Al", 0.5029, 0.7683, 0.6266], ["O", 0.1174, 0.1087, 0.6926], ["Sc", 0.4344, 0.6658, 0.819], ["Sc", 0.1284, 0.3716, 0.5979], ["O", 0.4419, 0.8373, 0.8328], ["Sc", 0.0862, 0.1106, 0.5477], ["O", 0.631, 0.7878, 0.6662], ["O", 0.4214, 0.1242, 0.5415], ["O", 0.1079, 0.1772, 0.8645], ["O", 0.1407, 0.6469, 0.6984], ["Sc", 0.8873, 0.581, 0.8927], ["Sc", 0.585, 0.6036, 0.907], ["Sc", 0.0166, 0.7692, 0.647], ["O", 0.3595, 0.7289, 0.757], ["O", 0.2589, 0.4618, 0.6389], ["O", 0.9871, 0.9833, 0.524], ["O", 0.6691, 0.3549, 0.7576], ["O", 0.2397, 0.3911, 0.8381], ["O", 0.5573, 0.3291, 0.6729], ["Sc", 0.321, 0.0071, 0.5157], ["O", 0.2837, 0.8115, 0.5153], ["Sc", 0.7529, 0.243, 0.9464], ["Sc", 0.2621, 0.1677, 0.7295], ["O", 0.9268, 0.6177, 0.6542], ["O", 0.3729, 0.7212, 0.5917], ["Sc", 0.3904, 0.8751, 0.9168], ["O", 0.369, 0.3455, 0.4938], ["Sc", 0.5139, 0.7409, 0.7228], ["O", 0.0477, 0.5448, 0.8696], ["O", 0.0045, 0.6898, 0.9386], ["O", 0.8082, 0.2708, 0.5282], ["Sc", 0.6933, 0.2316, 0.6957], ["Sc", 0.3424, 0.413, 0.8929], ["Sc", 0.0095, 0.6004, 0.5494], ["O", 0.3955, 0.2449, 0.8745], ["O", 0.0733, 0.267, 0.9546], ["O", 0.7494, 0.9789, 0.5693], ["O", 0.2759, 0.3304, 0.709], ["O", 0.6164, 0.7043, 0.8566], ["O", 0.0525, 0.7609, 0.5776], ["O", 0.5092, 0.5775, 0.6878], ["O", 0.9226, 0.4853, 0.5025], ["O", 0.0352, 0.1105, 0.612], ["O", 0.2011, 0.1226, 0.4944], ["Sc", 0.1647, 0.998, 0.8868], ["Sc", 0.3325, 0.5446, 0.5814], ["O", 0.5121, 0.9171, 0.6043], ["O", 0.593, 0.648, 0.5975], ["Sc", 0.7594, 0.6977, 0.6343], ["O", 0.0919, 0.6409, 0.4875], ["O", 0.8473, 0.3521, 0.9843], ["O", 0.2232, 0.8233, 0.8895], ["O", 0.4071, 0.8103, 0.6731], ["Sc", 0.2671, 0.2083, 0.829], ["O", 0.2448, 0.2339, 0.6117], ["O", 0.5032, 0.7235, 0.9411], ["O", 0.4911, 0.9222, 0.5061], ["O", 0.872, 0.2542, 0.8964], ["O", 0.5781, 0.2326, 0.9452], ["O", 0.3602, 0.101, 0.6749], ["O", 0.1952, 0.9109, 0.7499], ["O", 0.8127, 0.2123, 0.6267], ["O", 0.287, 0.0224, 0.8368], ["O", 0.4441, 0.4041, 0.5963], ["O", 0.0445, 0.4785, 0.755], ["Sc", 0.8623, 0.9583, 0.922], ["O", 0.9104, 0.0033, 0.7737], ["O", 0.0402, 0.73, 0.7906], ["O", 0.8144, 0.567, 0.7548], ["O", 0.6844, 0.1305, 0.7511], ["O", 0.1669, 0.5262, 0.565], ["O", 0.8262, 0.671, 0.5656], ["Sc", 0.1359, 0.5188, 0.8158], ["Sc", 0.9009, 0.8573, 0.8188], ["Sc", 0.9725, 0.1941, 0.6655], ["Sc", 0.1847, 0.8217, 0.8113], ["Sc", 0.004, 0.1264, 0.8113], ["O", 0.4566, 0.53, 0.871], ["O", 0.2447, 0.5387, 0.9346], ["O", 0.5308, 0.9275, 0.737], ["O", 0.7638, 0.0725, 0.9556], ["Sc", 0.5837, 0.2155, 0.7923], ["O", 0.1406, 0.1727, 0.7782], ["Sc", 0.2172, 0.8216, 0.5818], ["O", 0.8654, 0.8497, 0.6255], ["O", 0.6578, 0.2509, 0.8529], ["Sc", 0.0278, 0.9728, 0.7253]]}, "definitions": "The barrier for holes is the channel's valence edge less the insulator's, and that for electrons is the insulator's conduction edge less the channel's. By our own rule, the glass's valence edge passes over one filled level for every 20 anions, which in oxides usually puts it 0.2 to 0.7 eV under the highest, and with nitrogen can put it further. Its conduction edge passes over up to as many empty levels that are spread over fewer than ten atoms.", "run_times": ["r²SCAN and HSE06 on the channel's crystal in our DFT code (8 atoms): 46 s on 16 vCPUs (Intel Xeon).", "melt, quench and vibrations of the glass with PET-MAD, 6 runs (105 atoms): 1,690 to 1,758 s each on 4 vCPUs (AMD EPYC).", "r²SCAN relaxation of the glass in our DFT code, 6 runs (105 atoms): 90 to 302 s each on 16 vCPUs (AMD EPYC, Intel Xeon).", "levels of the glass in our DFT code, once with HSE06 and twice with dielectric-dependent PBE0, 6 runs (105 atoms): 228 to 776 s each on 16 vCPUs (AMD EPYC, Intel Xeon).", "melt and quench of the insulator on the channel with PET-MAD, 10 runs (235 atoms): 627 to 3,655 s each on 16 vCPUs (AMD EPYC, Intel Xeon).", "r²SCAN relaxation of the stack in our DFT code, 10 runs (235 atoms): 264 to 605 s each on 16 vCPUs (Intel Xeon)."]}